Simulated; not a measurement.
{"formula": "AgInSe2", "space_group": "I-42d", "property": "the electronic and static permittivities, Born charges and optical vibrations at Γ", "method": {"name": "the dielectric response, starting from the crystal as relaxed in HSEsol", "program": "our DFT code", "as_run": ["Our DFT code calculated the response to a field and the vibrations at Γ by perturbation theory in HSEsol, for the relaxed crystal. The force constants come from a coarser k-mesh than usual, and are corrected by the change that r²SCAN shows between the two."], "in_general": "Perturbation theory gives the electronic permittivity and, except in most magnets, the Born charges. Where it can't take the ground state's functional, another stands in. Harmonic vibrations give the ions' part. Against measurements, r²SCAN's electronic permittivity was typically 5% off (HSE06's 2%), at worst 31% high or 66% low, and the top frequency 3%. Across 120 crystals, r²SCAN's static permittivity was typically 4% off below 20, and 21% above. Our DFT code gives the electrons' response and force constants. A repeat uses VASP. Our own scripts take slopes where runs give only forces or Berry phases, impose symmetry and sum rules, find the modes, and apply Gonze and Lee's formulas."}, "notes": ["Our DFT code calculated the response to a field and the vibrations at Γ by perturbation theory in HSEsol, for the relaxed crystal. The force constants come from a coarser k-mesh than usual, and are corrected by the change that r²SCAN shows between the two."], "caution": "Some of these results are doubtful; see the notes after them.", "values": {"electronic_permittivity": null, "static_permittivity": null, "refractive_index": null, "birefringence": null, "lowest_optical_vibration_at_Γ_in_cm⁻¹": null, "highest_vibration_at_Γ_without_the_longitudinal_shift_in_cm⁻¹": null, "highest_vibration_at_Γ_with_the_longitudinal_shift_in_cm⁻¹": null}, "structure": {"cell": {"a": 6.083, "c": 11.749}, "sites": [["Ag", "4a", 0, 0, 0], ["In", "4b", 0, 0, 0.5], ["Se", "8d", 0.2564, 0.25, 0.125]], "relaxed_in": "HSEsol", "starting_structure": "a measured one from the Crystallography Open Database"}, "notes_on_the_results": {"notes": ["This tool's values are printed only as calculated, and are too unsure to count as results. The response to a field didn't converge with the k-points of our usual mesh, and no finer one was run.", "Electronic permittivity ε∞, with the ions held: 6.95 in the plane of a and b and 6.96 along c, with a mean of 6.95. Well below the gap and above the vibrations, the mean gives a refractive index of 2.637, and the birefringence is 0.001, with the higher index for a field along c.", "Born charges in e, as means over directions: Ag +1.24, In +2.82, Se −2.03 (principal values −2.77, −1.82 and −1.51).", "Static permittivity, with the ions free and the cell held: 9.46 in the plane of a and b and 10.0 along c, with a mean of 9.64. Of the 2.69 that the ions add to the mean, 0.85 comes from the vibration at 203 cm⁻¹ (kinetic energy 52% Se and 47% In), 0.58 from that at 149 cm⁻¹ (68% Se and 25% Ag) and 0.41 from that at 157 cm⁻¹ (70% Se and 28% Ag). The lowest vibration that adds 0.1 or more is at 115 cm⁻¹ (56% Ag, 29% In and 15% Se), and adds 0.20. The polar vibrations' mean frequency, weighted by what each adds and taken over inverse squares, is 170 cm⁻¹. That leaves out those under 115 cm⁻¹, which together add only 0.05.", "Optical vibrations at Γ, without the longitudinal shift, in cm⁻¹: 31* (×2), 49*, 56, 66* (×2), 115* (×2), 132, 149*, 153, 157* (×2), 171, 196, 203* (×2), 209, 215*, 217* (×2). Those marked * are infrared-active. The lowest one's kinetic energy is 64% Ag and 28% Se, and the highest one's 69% Se and 31% In. With the field that a long polar wave brings, the highest frequency in any direction is 236 cm⁻¹."], "on_the_method": {"caveats": ["This tool's values are printed only as calculated, and are too unsure to count as results."]}}, "run_times": {"this_calculation": ["Our DFT code, HSEsol DFPT Γ-point phonons with their ground state (8 atoms, 3×3×3 k-mesh): 5.8 min on 16 vCPUs (Intel Xeon).", "Our DFT code, r²SCAN DFPT Γ-point phonons with their ground state (8 atoms, 3×3×3 k-mesh): 3.6 min on 4 vCPUs (Intel Xeon).", "Our DFT code, r²SCAN DFPT Γ-point phonons with their ground state (8 atoms, 200 k-points): 3.0 min on 16 vCPUs (AMD EPYC).", "Our DFT code, HSEsol single point (8 atoms, 36 k-points): 1.7 min on 16 vCPUs (Intel Xeon).", "Our DFT code, HSEsol DFPT permittivity and Born charges with their ground state (8 atoms, 36 k-points): 9.8 min on 16 vCPUs (AMD EPYC).", "Together these used 5.7 vCPU-hours."]}}